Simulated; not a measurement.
{"formula": "CuAuSe2S2", "space_group": "P2_1/m", "property": "band gap", "method": {"name": "HSE06, without phonons or spin–orbit coupling, but for the values that name the coupling", "program": "dft", "known_error": "In our tests on 80 compounds of Cu or Ag, HSE06 missed the measured gap by 0.35 eV on average, and was usually too narrow."}, "notes": ["HSE06's band edges were sought on its k-mesh, at points where the ground state's bands lie at or near their edges, and where its own levels pointed to a narrower gap. So a place that symmetry doesn't fix is usually taken from those bands, and is only rough.", "The change that spin–orbit coupling makes to the gap is from HSE06 made self-consistent with it.", "Coordinates of k are in the reciprocal axes of the conventional cell."], "values": {"band_gap_eV": 0.88, "gap_type": "indirect", "valence_top_at": "near k = (0.45, 0, 0.21)", "conduction_bottom_at": "Γ", "least_direct_gap_eV": 1.45, "least_direct_gap_at": "zone-boundary point k = (0.5, 0.5, 0)", "band_gap_with_spin_orbit_eV": 0.92, "least_direct_gap_with_spin_orbit_eV": 1.49}, "structure": {"cell": {"a": 4.584, "b": 7.113, "c": 7.873, "beta": 95.37}, "sites": [["Cu", "2e", 0.4249, 0.25, 0.3393], ["Au", "2a", 0, 0, 0], ["Se", "2e", 0.5681, 0.25, 0.6413], ["Se", "2e", 0.649, 0.25, 0.0731], ["S", "4f", 0.1209, 0.5072, 0.3014]], "relaxed_in": "r²SCAN", "starting_structure": "a calculated one from the Open Quantum Materials Database"}, "ground_state": {"method": "r²SCAN", "program": "dft", "energy_above_hull_meV_per_atom": 49, "band_gap_eV": 0.4, "band_gap_with_spin_orbit_eV": 0.42, "magnetic_order": "none"}, "run_times": {"this_property": ["HSE06 single point with band energies, 2 runs (12 atoms): 14 s (16 k-points, bands at 2 k-points) and 36 s (72 k-points, bands at 7 k-points) on 16 vCPUs (AMD EPYC).", "HSE06 single point (12 atoms, 72 k-points): 32 s on 16 vCPUs (AMD EPYC).", "HSE06+SOC single point with band energies (12 atoms, 16 k-points, bands at 2 k-points): 1.7 min on 16 vCPUs (AMD EPYC).", "Together these used 49 vCPU-minutes."]}}